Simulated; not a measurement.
{"formula": "MgSn2O5", "space_group": "Cmcm", "property": "electric field gradients and quadrupole couplings", "method": {"name": "r²SCAN", "program": "dft", "known_error": "In our tests on 74 crystals, 83 quadrupole couplings of various elements lay typically 10% from the measured ones, and within 25% four times in five, though small ones can be far off."}, "notes": ["The gradients are for atoms at rest. Vzz is the tensor's principal value of largest size. A coupling is the size of eQVzz/h, for the isotope's tabulated quadrupole moment Q (Stone, IAEA, INDC(NDS)-0833, 2021). A site's number counts its element's sites in the structure's order.", "Spin–orbit coupling is left out, which can move the gradients at and beside Sn. In our tests it moved some heavy elements' by next to nothing, and Bi's in Bi₂Se₃ by over half.", "The remaining notes are on the crystal's structure and ground state.", "The gap in r²SCAN is typically 20 to 30% too narrow, by our tests."], "caution": "Some of these results are doubtful; see the notes after them.", "structure": {"cell": {"a": 3.941, "b": 10.319, "c": 10.214}, "sites": [["Mg", "4c", 0, 0.1877, 0.25], ["Sn", "8f", 0, 0.1356, 0.5666], ["O", "4c", 0, 0.7745, 0.25], ["O", "8f", 0, 0.0516, 0.1151], ["O", "8f", 0, 0.3059, 0.0642]], "relaxed_in": "r²SCAN", "starting_structure": "a calculated one from the Materials Project"}, "values": {"sites": {"Mg": {"Vzz_1e21_V_per_m2": 1.22, "asymmetry": 0.07, "Vzz_axis": "along a", "isotope": "25Mg", "quadrupole_coupling_size_MHz": 5.86, "highest_NQR_line_MHz": 1.76}, "Sn": {"Vzz_1e21_V_per_m2": -5.21, "asymmetry": 0.57}, "O1": {"Vzz_1e21_V_per_m2": 7.2, "asymmetry": 0.57, "isotope": "17O", "quadrupole_coupling_size_MHz": 4.45, "highest_NQR_line_MHz": 1.27}, "O2": {"Vzz_1e21_V_per_m2": 7.01, "asymmetry": 0.83, "isotope": "17O", "quadrupole_coupling_size_MHz": 4.34, "highest_NQR_line_MHz": 1.18}, "O3": {"Vzz_1e21_V_per_m2": -6.55, "asymmetry": 0.84, "isotope": "17O", "quadrupole_coupling_size_MHz": 4.06, "highest_NQR_line_MHz": 1.1}}}, "ground_state": {"method": "r²SCAN", "program": "dft", "energy_above_hull_meV_per_atom": 57, "magnetic_order": "none"}, "notes_on_the_results": {"notes": ["Where the asymmetry is near 1, Vzz's sign and axis say little."]}, "run_times": {"this_property": ["r²SCAN single point with electric field gradients (16 atoms, 180 k-points): 11 s on 4 vCPUs (AMD EPYC)."]}}